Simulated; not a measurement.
{"material": "Al0.67Sc0.33N with Y on 8.33% of the cation sites, as a (0001) film at +1% biaxial strain", "series": ["Wurtzites with 4 Y on cation sites, in a cell of 48 formula units, as a film at +1% strain: the host changes", "Al0.67Sc0.33N with 4 X on cation sites, in a cell of 48 formula units, as a film at +1% strain: the element X changes", "Al0.67Sc0.33N with 4 Y on cation sites, in a cell of 48 formula units, as a film: the strain changes", "Al0.67Sc0.33N with n Y on cation sites, in a cell of 48 formula units, as a film at +1% strain: the number n changes"], "method": "Plane-wave PAW DFT in our DFT code, with static nuclei, in a neutral periodic cell of 48 formula units, Al28Sc16Y4N48. Structures were searched with the learned potential PET-MAD, which also proposed the steps, and relaxed on r²SCAN+rVV10's forces at the k-point (¼, ¼, ¼). Values in r²SCAN, PBEsol and LDA are each relaxed again in that functional, on its own lattice, and HSE06's are single points on the r²SCAN+rVV10 structures. Energies, gaps and charges are taken on four k-points that include Γ, after a search for lower electronic states, which also tries spin in the main method, and in the others if the gap is narrow. A gap is between the last filled and the first empty level there, a defect's included. The smooth cutoff is centred at 570 eV, or 510 eV in HSE06. The film is a bulk cell with no surfaces, whose plane is held at this strain from the same composition's stress-free wurtzite phase (positive is tensile). Its height is free. The cations are in one fixed quasi-random arrangement. Coordinations are Hoppe's effective ones, with their weighted bond lengths. The layered structure is the wurtzite's own cell, relaxed with each column's mean buckling held at zero, so it needn't be a minimum. Two cells' levels are lined up by the mean electrostatic potential at their N atoms. There is no vibrational, surface or interface energy.", "known_errors": ["The checks against measurements give mean differences, for r²SCAN+rVV10 unless another method is named. Our marks were set beforehand. A value's is in brackets, and changes between compositions or stresses have to be within 50% of their size, with 80% going the right way.", "The lattice constant a, against AlScN and GaScN films: 0.8% off on 13 values (mark 1%); the changes are 31% off; 9 of 9 go the right way. This met our marks.", "The ratio c/a, against AlScN, AlBN, GaScN and ZnMgO films: 0.9% off on 20 values (mark 1.5%); the changes are 33% off; 12 of 12 go the right way. This met our marks.", "The HSE06 gap, against AlScN, AlBN, AlYN and ZnMgO films: 12% off on 13 values (mark 10%); the changes are 39% off; 7 of 8 go the right way. This missed our marks.", "The dopant's share past which rock salt is lower than wurtzite, against where it first appears in films: 33% off on 4 values (mark 25%). This missed our marks. It's 49% against 35 to 40% in AlScN, 37% against 58% in ZnMgO, and 19% against 30% in AlCrN.", "Other dopants weren't checked, nor the effects of vacancies or strain.", "VASP's r²SCAN+rVV10 differs by 1% on 7 energies (of 339 meV per formula unit on average).", "In undoped crystals, on 33 energies (of 350 meV per formula unit on average), the differences from the RPA are 3% for r²SCAN+rVV10, 5% for r²SCAN, 9% for PBEsol, 6% for LDA and 4% for HSE06.", "A doped cell's stress-free phases are searched twice, the second time harder. So a lower form may remain.", "Another quasi-random arrangement of the dopants changed 36 energies between phases by 5% on average, and 27 meV per formula unit at most."], "energy_over_the_wurtzite_phase_meV_per_formula_unit": {"layered hexagonal (held flat)": {"r²SCAN+rVV10": 166.4, "r²SCAN": 177.4, "PBEsol": 126.3, "LDA": 119.7, "HSE06": 164.1, "methods_agree_on_the_sign": "yes"}}, "lowest_of_these": {"r²SCAN+rVV10": "wurtzite", "r²SCAN": "wurtzite", "PBEsol": "wurtzite", "LDA": "wurtzite", "HSE06": "wurtzite"}, "changes": {"from": "Al0.67Sc0.33N with Y on 8.33% of the cation sites, as a (0001) film at 0% biaxial strain", "the layered hexagonal (held flat) phase's energy over the wurtzite phase's, in meV per formula unit": {"r²SCAN+rVV10": -56.6, "r²SCAN": -56.6, "PBEsol": -52.9, "LDA": -53.7, "HSE06": -55.9, "methods_agree_on_the_sign": "yes"}, "the wurtzite phase's gap, in eV": {"r²SCAN+rVV10": -0.11, "r²SCAN": -0.08, "PBEsol": -0.2, "LDA": -0.26, "HSE06": -0.14, "methods_agree_on_the_sign": "yes"}, "the wurtzite phase's last filled and first empty levels, in eV": {"HSE06": [0.13, -0.02]}}, "phases": {"wurtzite": {"search": "PET-MAD relaxed 17 starts, of which 17 kept this phase, and r²SCAN+rVV10 refined 1.", "r²SCAN+rVV10": {"a_A": 3.36, "c_A": 4.951, "c_over_a": 1.474, "mean_u": 0.4065, "least_and_most_buckling_of_a_column_A": [0.2, 0.6], "volume_per_cation_site_A3": 24.2, "by_element": {"Al": {"coordination": 4.0, "bond_A": 1.922, "bader_charge_e": 2.49}, "Sc": {"coordination": 4.1, "bond_A": 2.097, "bader_charge_e": 1.88}, "Y": {"coordination": 4.2, "bond_A": 2.226, "bader_charge_e": 1.96}, "N": {"coordination": 3.7, "bond_A": 1.978, "bader_charge_e": -2.24}}, "mean_stress_in_the_plane_GPa": 2.3}, "r²SCAN": {"a_A": 3.362, "c_A": 4.974}, "PBEsol": {"a_A": 3.367, "c_A": 4.91}, "LDA": {"a_A": 3.343, "c_A": 4.848}, "gap_eV": {"r²SCAN+rVV10": 3.38, "r²SCAN": 3.44, "PBEsol": 2.86, "LDA": 2.78, "HSE06": 4.19}}, "layered hexagonal (held flat)": {"r²SCAN+rVV10": {"a_A": 3.36, "c_A": 4.524, "c_over_a": 1.347, "mean_u": 0.5, "least_and_most_buckling_of_a_column_A": [0.0, 0.0], "volume_per_cation_site_A3": 22.11, "by_element": {"Al": {"coordination": 3.7, "bond_A": 1.9, "bader_charge_e": 2.51}, "Sc": {"coordination": 4.4, "bond_A": 2.073, "bader_charge_e": 1.86}, "Y": {"coordination": 4.7, "bond_A": 2.19, "bader_charge_e": 1.93}, "N": {"coordination": 3.8, "bond_A": 1.965, "bader_charge_e": -2.24}}, "mean_stress_in_the_plane_GPa": -16.7}, "r²SCAN": {"a_A": 3.362, "c_A": 4.542}, "PBEsol": {"a_A": 3.367, "c_A": 4.495}, "LDA": {"a_A": 3.343, "c_A": 4.445}, "gap_eV": {"r²SCAN+rVV10": 1.46, "r²SCAN": 1.49, "PBEsol": 1.04, "LDA": 0.97, "HSE06": 2.19}, "last_filled_and_first_empty_levels'_shifts_from_the_wurtzite_phase_eV": {"HSE06": [1.18, -0.82]}}}, "r²SCAN+rVV10_structure_of_the_wurtzite_phase": {"cell_A": [[10.08, 0.0, 0.0], [0.0, 11.639, 0.0], [0.0, 0.0, 9.902]], "fractional_positions": {"Al": "0.9986 0.0082 0.0044; 0.1648 0.2386 0.0103; 0.9971 0.1553 0.2534; 0.9938 0.0021 0.5033; 0.1537 0.2441 0.5001; 0.9963 0.1518 0.7540; 0.1594 0.9272 0.2551; 0.9956 0.5018 0.5104; 0.9949 0.6744 0.7562; 0.1601 0.9227 0.7534; 0.3358 0.1684 0.2651; 0.5086 0.4074 0.2680; 0.5118 0.2448 0.5025; 0.3375 0.4940 0.0215; 0.4991 0.7591 0.0021; 0.5092 0.9239 0.2584; 0.5115 0.7575 0.5053; 0.5003 0.9155 0.7479; 0.8372 0.2373 0.0068; 0.6666 0.1605 0.2570; 0.6712 0.9978 0.5067; 0.8337 0.2327 0.5022; 0.6731 0.1554 0.7495; 0.8290 0.9270 0.2578; 0.6716 0.5076 0.5070; 0.8313 0.7548 0.5149; 0.6672 0.6828 0.7493; 0.8372 0.9247 0.7476", "Sc": "0.1647 0.4015 0.2419; 0.0001 0.4920 0.9970; 0.1681 0.7586 0.9827; 0.1620 0.7566 0.5087; 0.3276 0.0017 0.0076; 0.4965 0.2494 0.9948; 0.3348 0.9963 0.4809; 0.3314 0.1567 0.7314; 0.5010 0.4163 0.7262; 0.3404 0.6793 0.2366; 0.3358 0.5026 0.4746; 0.3452 0.6716 0.7484; 0.6660 0.0010 0.9921; 0.8276 0.4029 0.2557; 0.8298 0.7682 0.9846; 0.6634 0.6761 0.2523", "Y": "0.1742 0.4100 0.7490; 0.9946 0.6755 0.2433; 0.8318 0.4019 0.7331; 0.6590 0.5047 0.9888", "N": "0.9953 0.9993 0.1978; 0.1656 0.2235 0.2030; 0.9953 0.1610 0.4432; 0.1487 0.4088 0.4627; 0.0001 0.9959 0.6936; 0.1469 0.2284 0.6880; 0.0018 0.1667 0.9492; 0.1805 0.4046 0.9876; 0.9940 0.4899 0.2039; 0.1746 0.7749 0.1960; 0.9856 0.6641 0.4701; 0.1471 0.9252 0.4443; 0.0017 0.5191 0.7070; 0.1575 0.7588 0.7253; 0.9952 0.6670 0.9544; 0.1521 0.9333 0.9436; 0.3374 0.0049 0.2298; 0.5018 0.2468 0.2141; 0.3342 0.1815 0.4599; 0.5205 0.4087 0.4638; 0.3313 0.9809 0.6956; 0.5185 0.2367 0.6946; 0.3208 0.1686 0.9440; 0.4752 0.4160 0.9375; 0.3491 0.4907 0.2225; 0.5036 0.7737 0.1917; 0.3469 0.6852 0.4544; 0.5209 0.9135 0.4481; 0.3400 0.5096 0.6792; 0.5151 0.7620 0.6936; 0.3465 0.6567 0.9724; 0.4904 0.9109 0.9387; 0.6657 0.0046 0.2053; 0.8325 0.2271 0.2002; 0.6689 0.1595 0.4490; 0.8322 0.4105 0.4780; 0.6656 0.9953 0.7023; 0.8358 0.2132 0.6891; 0.6768 0.1713 0.9407; 0.8367 0.3936 0.9618; 0.6562 0.4960 0.2160; 0.8192 0.7763 0.1941; 0.6722 0.6711 0.4635; 0.8332 0.9185 0.4542; 0.6634 0.5236 0.7051; 0.8343 0.7603 0.7106; 0.6537 0.6898 0.9414; 0.8466 0.9381 0.9361"}}, "run_times": ["one phase's search with PET-MAD, and its r²SCAN+rVV10 relaxations in our DFT code, 2 runs (96 atoms): 153 to 218 s each on 8 vCPUs (AMD EPYC).", "one phase's r²SCAN+rVV10 relaxations in our DFT code as a clamped film, with starts and steps from PET-MAD (96 atoms): 666 s on 8 vCPUs (Intel Xeon).", "one route's r²SCAN+rVV10 relaxations and elastic bands in our DFT code, with starts and steps from PET-MAD (96 atoms): 500 s on 8 vCPUs (AMD EPYC).", "r²SCAN+rVV10 single points in our DFT code, with a search for lower electronic states and Bader charges (96 atoms): 672 s on 8 vCPUs (Intel Xeon).", "the phases, bands and saddle relaxed again in r²SCAN, in our DFT code, with steps from PET-MAD (96 atoms): 575 s on 8 vCPUs (AMD EPYC).", "r²SCAN single points in our DFT code, with a search for lower electronic states (96 atoms): 223 s on 8 vCPUs (AMD EPYC).", "the phases, bands and saddle relaxed again in PBEsol, in our DFT code, with steps from PET-MAD (96 atoms): 318 s on 8 vCPUs (AMD EPYC).", "PBEsol single points in our DFT code, with a search for lower electronic states (96 atoms): 41 s on 8 vCPUs (AMD EPYC).", "the phases, bands and saddle relaxed again in LDA, in our DFT code, with steps from PET-MAD (96 atoms): 1,347 s on 8 vCPUs (Intel Xeon).", "LDA single points in our DFT code, with a search for lower electronic states (96 atoms): 56 s on 8 vCPUs (AMD EPYC).", "HSE06 single points in our DFT code, with a search for lower electronic states (96 atoms): 58 s on one H100."]}